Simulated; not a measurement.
{"formula": "Y2Pd3Cu2", "space_group": "C2/m", "property": "optical response and colour of a metal", "method": {"name": "r²SCAN", "program": "dft", "known_error": "In our tests on 21 metals, its reflectance near 633 nm missed the measured one by 4 percentage points in the median, but by 19 to 28 in copper, TiN and AuAl₂, and in an earlier test by 38 in VN."}, "notes": ["The spectrum is that of independent particles, without local fields or spin–orbit coupling. The free electrons' damping isn't calculated, but taken as 0.1 eV. The transitions between bands are smeared by 0.1 eV, and their lifetimes, which would smooth peaks and dips, are left out.", "A reflectance is a flat surface's at normal incidence, and the colour is that of its mirror reflection in daylight. They and ε are means over polarisations. The film is free-standing and has that mean ε, and the sunlight is AM1.5G. The sphere is far smaller than the wavelength, and a value for a range is a mean over photon energy.", "r²SCAN puts the filled d bands of Cu too high, so any transitions from them begin too low, in a true metal by some tenths of an eV.", "The lowest plasmon is taken as the first energy at which ε₁ rises through zero with an ε₂ under 2, or under 5 if that zero is sharp. The strongest peak of energy loss can lie far higher. Over 8 eV ε₁ often grazes zero, so the plasmon can be many eV wide, and another zero could have counted. Its energy hasn't been tested against measurement."], "structure": {"cell": {"a": 9.59, "b": 4.288, "c": 6.342, "beta": 106.13}, "sites": [["Y", "4i", 0.3639, 0, 0.2301], ["Pd", "2a", 0, 0, 0], ["Pd", "4i", 0.3382, 0, 0.7581], ["Cu", "4i", 0.1043, 0, 0.4273]], "relaxed_in": "r²SCAN", "starting_structure": "a calculated one from the Alexandria database"}, "values": {"unscreened_plasma_energy_of_free_electrons_eV": 3.92, "least_unscreened_plasma_energy_over_polarisations_eV": 3.26, "polarisation_of_plasmon_and_onset": "in the direction in which the crystal conducts best", "lowest_plasmon_eV": 8.43, "interband_onset_eV": null, "reflectance_percent": {"450 nm": 49, "550 nm": 51, "633 nm": 55, "650 nm": 57}, "permittivity_at_633_nm": {"ε1": -4.8, "ε2": 13}, "interband_ε2": {"0.5 eV": 83, "0.75 eV": 60, "1 eV": 42, "1.25 eV": 31, "1.5 eV": 20, "2 eV": 13, "3 eV": 12, "5 eV": 6.3}, "plasmonic_quality_−ε1/ε2_at_633_nm": 0.36, "colour_CIELAB": {"L*": 77, "a*": 3, "b*": 2, "C*": 3}, "sunlight_absorbed_by_an_opaque_piece_percent": 38, "daylight_through_a_10_nm_film_percent": 33, "width_of_hyperbolic_range_eV": 0.0, "absorption_of_a_small_sphere_in_water_um2_per_um3": {"400 to 700 nm": 19, "700 to 1350 nm": 5.2}, "mean_interband_ε2_from_800_to_2500_nm": 45}, "ground_state": {"method": "r²SCAN", "program": "dft", "energy_above_hull_meV_per_atom": 63, "magnetic_order": "none"}, "notes_on_the_results": {"notes": ["The free electrons' plasma energy is 3.92 eV (4.5 at 35° from c, 3.9 along b and 3.3 at 19° from a). The plasmon is given for light polarised in the direction in which the crystal conducts best. With the transitions between bands, the lowest plasmon lies at 8.43 eV, where that polarisation's ε₁ rises through zero and ε₂, with the free electrons' part, is 2.0.", "For light polarised in the direction in which the crystal conducts best, the ε₂ of the transitions between bands is already over 1 at 0.3 eV, the lowest energy that is looked at, so no onset is given. A clear window, in which it stays under 1 just above the plasmon, is looked for only where the plasmon lies under 5 eV.", "At 633 nm, by axis, ε is −8.4 + 14i at 41° from c, −6.0 + 16i along b and −0.05 + 11i at 25° from a. Depending on the polarisation, the reflectance runs from 44 to 62%, a contrast of 18 points.", "The absorption of a small sphere of it in water has no strong, clear peak between 0.5 and 5 eV, but rises to 81 μm² per μm³ by 5 eV. The sphere's plasmon needs ε₁ near −3.5 and a small ε₂.", "From 1.97 eV to 3.44 eV, ε₁ is negative for one polarisation and positive for another. But to count as hyperbolic it has to be larger in size than ε₂ in both, and no such range is 0.05 eV wide. Within that stretch it comes nearest at 2.41 eV, where ε is −4.4 + 12i along b and 4.3 + 12i at 29° from a."]}, "run_times": {"this_property": ["r²SCAN single point with independent-particle optics (7 atoms, 480 k-points, 240-point k-mesh for the optics, 122 bands, k·p interpolation between the k-points): 1.9 min on 4 vCPUs (AMD EPYC)."]}}